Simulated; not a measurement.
{"formula": "MgGeN2", "space_group": "Cm", "property": "point defect", "of": {"defect": "Al on Ge's site", "site": ["Ge", "2a", 0.7463, 0, 0.2661]}, "method": {"name": "r²SCAN supercell at one k-point, searched from several starting structures in PBEsol, relaxed in VASP, given its energies by single points in our DFT code, corrected for its size, and set against HSE06's band edges", "program": "VASP 6.6.1 for the supercells' structures, with our DFT code for their energies, our DFT code for the band edges and the permittivity, and pydefect 0.10.1 for the correction", "known_error": "Twenty-four acceptors' levels were 0.26 eV from measured ones on average, and mostly too deep, and localised holes were up to 0.8 eV too deep; formation energies were 0.5 eV off for Schottky and Frenkel pairs, nearly all in halides, and a like calculation of neutral oxygen vacancies was 0.8 eV off. All those tests but the oxygen vacancies' had VASP's energies for the supercells, and not our DFT code's. The cells weren't relaxed again in our DFT code, which would usually change the energies only slightly. A capture's relaxation and emission peak are more sensitive to that."}, "notes": ["The remaining notes are on the crystal's structure and ground state.", "The gap in r²SCAN is typically 20 to 30% too narrow, by our tests."], "caution": "Some of these results are doubtful; see the notes after them.", "structure": {"cell": {"a": 10.547, "b": 3.149, "c": 5.738, "beta": 98.56}, "sites": [["Mg", "2a", 0, 0, 0], ["Mg", "2a", 0.2491, 0, 0.7536], ["Ge", "2a", 0.4955, 0, 0.5144], ["Ge", "2a", 0.7463, 0, 0.2661], ["N", "2a", 0.2004, 0, 0.0944], ["N", "2a", 0.4428, 0, 0.7956], ["N", "2a", 0.6728, 0, 0.5405], ["N", "2a", 0.9296, 0, 0.3325]], "relaxed_in": "r²SCAN", "starting_structure": "a calculated one from the Alexandria database"}, "values": {"host_band_gap_eV": 2.76, "stable_charges": [0, -1], "further_charges_may_be_stable": true, "transition_levels": [{"charges": "0/-1", "above_valence_band_eV": 0.64, "below_conduction_band_eV": 2.12, "kind": "hole localised at the defect"}], "formation_energy_with_fermi_level_at_valence_band_top_eV": {"0": 1.4, "-1": 2.03}, "formation_energy_with_fermi_level_in_mid_gap_eV": 0.65, "growth_for_these_energies": {"chemical_potentials_from_elements_at_0_K_eV": {"Al": -2.51, "Ge": 0.0}, "in_equilibrium_with": ["elemental Ge", "solid Mg₃N₂ from the Materials Project", "solid AlN from the Materials Project"]}, "unpaired_electrons": {"0": 1, "-1": 0}, "capture_of_a_carrier": {"charge_before": 0, "captures": "electron", "zero_phonon_line_eV": 2.12, "relaxation_energy_eV": 0.56, "mean_phonon_energy_meV": 62, "huang_rhys_factor": 8.9, "classical_barrier_to_nonradiative_capture_eV": 1.1, "emission_peak_if_radiative_eV": 1.56, "emission_width_at_300_K_eV": 0.48}}, "ground_state": {"method": "r²SCAN", "program": "our DFT code", "energy_above_hull_meV_per_atom": 99, "magnetic_order": "none"}, "notes_on_the_results": {"notes": ["Charges from +1 to −1 were calculated, in a supercell of 80 atoms whose images lie 10.5 Å apart. There, at one mean-value k-point, away from Γ, VASP relaxed ten defect structures with PBEsol, and then, with r²SCAN, the best at each charge that the defect held. A relaxation stops, often at its first step in the second functional, once it is predicted to gain under 4 meV more in the first or 8 meV in the second, and that gain is counted. One that runs out of steps may have up to 50 meV left. The size correction (after Kumagai and Oba) uses a static permittivity of 7.8 to 10.1 by axis. Of two sites it is on the one that is lowest at a charge of −1, by 0.25 eV in PBEsol. Its other charges were started only there, and on another site its levels may differ.", "Aligned by the mean electrostatic potential, HSE06's valence-band top lies 0.62 eV below r²SCAN's, and its conduction-band bottom 0.19 eV above r²SCAN's, whose gap is 1.94 eV with the supercell's settings. Unless it is said below, a deep level stays put while those edges move, so its depth changes by that edge's shift.", "The formation energies and levels are from single points in our DFT code with r²SCAN, at the same k-point, on the structures that VASP relaxed: the perfect cell's and the defect's at charges of +1 and −1, and also as the trapped hole distorts it. The elements' energies are our DFT code's too, as the chemical potentials are. The structures, the spins, the orbitals that decide which states count and the relaxation that follows a capture are VASP's. So are r²SCAN's own gap and band edges above, and the energy by which the perfect crystal traps a carrier, which therefore compares only roughly with the energies here.", "At the level (0/−1) the hole is localised on a single N (one with 1 Ge and 3 Mg neighbours). Its energy is taken from the orbital that it empties, in the distorted cell with that orbital filled, since r²SCAN would spread it out, and moves with the valence-band top from r²SCAN to HSE06. It isn't known whether the defect can turn positive, since no starting structure put a second hole into the first one's distortion.", "At a charge of −1, it has 4 N at 1.86 to 1.92 Å, where Ge had 4 N at 1.86 to 1.91 Å. At a charge of 0 the defect has the localised hole. 47% of its orbital is on one N, with 32% in all on two more N nearby. The first N's bond to Ge, of 1.81 Å, lengthens by 0.04 Å, and its 3 bonds to Mg, of 2.00 Å, lengthen by between 0.04 and 0.07 Å.", "By these energies the crystal can't form from N₂ at 1000 K and 1 bar (−1.03 eV for N), so the growth that needs the least of that gas is taken, whether or not it is the best.", "At a charge of 0 the defect can capture an electron from the conduction-band bottom, which frees 2.12 eV. The atoms then move, by 1.4 amu^½ Å in mass-weighted distance, and give 0.56 eV to phonons, so the emission peaks at 1.56 eV. Of that relaxation, 0.18 eV is the correction for the cell's size, mostly for the ions' polarisation beyond it. The motion and its forces are only those within the cell. By the forces that set off that motion, the phonons' mean energy is 62 meV, and so the Huang–Rhys factor is 8.9. That makes the band 0.44 eV wide at half its height in the cold, and 0.48 eV at 300 K. The two states' parabolas cross 1.1 eV up, which is the classical barrier to capture without light. Any error in HSE06's gap passes into these energies. Stiff modes rule the phonons' mean energy, so the Huang–Rhys factor is a lower bound. In our tests in GaN, this method's emission peaks were 0.15 to 0.9 eV too low.", "By this method a hole also traps itself in the perfect crystal, by 0.17 eV, so no more than the rest of its depth binds it to the defect.", "With the Fermi level at the valence-band top, the formation energy is 3.07 eV at a charge of +1. By these runs that charge is never stable, and in a larger cell the defect may not keep it.", "With the Fermi level less than 0.72 eV below the conduction-band bottom its energy is below zero, so it would form until it had pushed the Fermi level back.", "Only the nearest neighbours are listed, so longer bonds may be left out. HSE06 often makes so wide a gap too narrow, by a few tenths of an eV or, in the widest, by over 2 eV, so levels may lie further from one edge or both than is given, and one just inside the true gap may be missed. The edges' error also passes into the formation energies of charged states, and of those with a shallow or localised carrier.", "The remaining notes are on the crystal's structure and ground state.", "The crystal lies 99 meV per atom above another structure of this formula, one from the Materials Project in space group Pna2_1."]}, "run_times": {"this_property": ["Our DFT code, r²SCAN single point (8 atoms, 96 k-points): 9 s on 4 vCPUs (Intel Xeon).", "Our DFT code, HSE06 single point with band energies (8 atoms, 96 k-points, bands at 2 k-points): 14 min on 16 vCPUs (Intel Xeon).", "Our DFT code, r²SCAN single point with band energies (8 atoms, 225 k-points, bands at 4 k-points): 12 s on 4 vCPUs (Intel Xeon).", "Our DFT code, r²SCAN DFPT Γ-point phonons, permittivity and Born charges with their ground state (8 atoms, 160 k-points, further k-points of its own for the field's response): 42 s on 16 vCPUs (Intel Xeon).", "pydefect, finite-size charge corrections, 14 runs: 2 to 3 s each on 4 vCPUs (AMD EPYC), summing to 29 s.", "Our DFT code, r²SCAN single point, 4 runs (80 atoms, 1 k-point): from 35 s to 64 s (both of those: charged cell) on 4 vCPUs (Intel Xeon), summing to 3.4 min.", "Our DFT code, r²SCAN single point with band energies (8 atoms, 225 k-points, bands at 20 k-points): 27 s on 4 vCPUs (Intel Xeon).", "Its runs, timed or not, include those on the perfect crystal, and any on an element, but not those behind its hull of competing phases."]}}